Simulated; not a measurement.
{"formula": "Ba2GaRuO6", "space_group": "Fm-3m", "property": "band gap", "method": {"name": "HSE06, without phonons or spin–orbit coupling", "program": "dft", "known_error": "In our one test on a magnet of a 4d or 5d metal HSE06's gap was about 2 eV wider than the measured one, and in 44 magnetic insulators of 3d metals it missed by 0.7 eV on average."}, "notes": ["Whether the gap is direct is judged in the zone of the magnetic cell, which is twice as large as the crystal's primitive cell and folds its bands.", "The remaining notes are on the crystal's structure and ground state.", "r²SCAN can choose the wrong magnetic order, or give one to a crystal that really has none."], "caution": "The crystal's structure or ground state is in some doubt; see the notes after the results.", "values": {"band_gap_eV": 2.24, "gap_type": "indirect", "least_direct_gap_eV": 2.37}, "structure": {"cell": {"a": 7.984}, "sites": [["Ba", "8c", 0.25, 0.25, 0.25], ["Ga", "4a", 0, 0, 0], ["Ru", "4b", 0.5, 0.5, 0.5], ["O", "24e", 0.2524, 0, 0]], "relaxed_in": "r²SCAN", "starting_structure": "a calculated one from the Alexandria database"}, "ground_state": {"method": "r²SCAN", "program": "dft", "energy_above_hull_meV_per_atom": 8, "band_gap_eV": 0.97, "magnetic_order": "antiferromagnetic"}, "notes_on_the_results": {"notes": ["The remaining notes are on the crystal's structure and ground state.", "The ground state leaves out spin–orbit coupling, which is strong on Ru, and can change or remove the moments, and with them the order and any gap."]}, "run_times": {"this_property": ["HSE06 single point with band energies (20 atoms, 32 k-points, bands at 3 k-points, spin-polarised): 49 s on 16 vCPUs (AMD EPYC)."]}}